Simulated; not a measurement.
{"formula": "C18H18N2O6", "space_group": "P-1", "property": "orbital make-up of the electronic states", "method": {"name": "r²SCAN+rVV10, with Löwdin's projections of the states", "program": "our DFT code", "known_error": "In our tests on 61 crystals, our DFT code and VASP agreed within 0.05 eV on a centre and 1 point on a share nine times in ten, but another choice of orbitals often changes a share by 10 to 60% of itself, and typically moves a centre by 0.1 eV, or by 0.3 for an early metal's d and 0.7 for a metal's p."}, "notes": ["Our DFT code projects the states on free atoms' orbitals, made orthogonal by Löwdin's method, and our own script averages over energy, so counts and shares are approximate.", "A shell's centre is the mean energy of the middle 80% of its filled states, over all its element's atoms, and its marks are the means around their 10% and 90% points. Its count includes its share of the bonds, so a formally empty shell has one too.", "What a shell has below the lowest energy that is counted, as in the 2s bands of N, O and F, is left out, so its count can be short.", "Energies are from the valence-band top, and states are counted down to −12 eV. A shell may have gaps between its marks, so its centre is a mean and needn't be a level. Weight in a distant band can pull a mark far out, and the centre too.", "The shares of the highest filled and the lowest empty state are means over any states that are degenerate with them. Those within 0.3 eV can differ, since a flatter band nearby can outweigh that state.", "The rest of the states lies in shells that aren't named, such as most elements' outer s, or in no orbital, as between the atoms.", "The remaining notes are on the crystal's structure and ground state.", "In a crystal of molecules, the gap in r²SCAN+rVV10 was typically 35 to 45% narrower than by G₀W₀ in our tests."], "structure": {"cell": {"a": 3.672, "b": 8.564, "c": 12.745, "alpha": 86.95, "beta": 89.36, "gamma": 82.51}, "sites": [["C", "2i", 0.0605, 0.2682, 0.2617], ["C", "2i", 0.0833, 0.4166, 0.7923], ["C", "2i", 0.14, 0.3831, 0.3273], ["C", "2i", 0.1055, 0.6841, 0.8348], ["C", "2i", 0.1738, 0.5234, 0.8624], ["C", "2i", 0.1508, 0.972, 0.8745], ["C", "2i", 0.2237, 0.8008, 0.9072], ["C", "2i", 0.3394, 0.841, 0.4173], ["C", "2i", 0.4205, 0.9346, 0.5069], ["H", "2i", 0.1276, 0.1444, 0.286], ["H", "2i", 0.1435, -0.0107, 0.1334], ["H", "2i", 0.1349, 0.2905, 0.8098], ["H", "2i", 0.1599, 0.6441, 0.3821], ["H", "2i", 0.2634, 0.3533, 0.4039], ["H", "2i", 0.3016, 0.4813, 0.9365], ["H", "2i", 0.2649, 0.042, 0.9316], ["H", "2i", 0.2692, 0.9951, 0.7969], ["H", "2i", 0.3468, 0.8929, 0.5852], ["O", "2i", 0.2224, 0.7076, 0.4483], ["O", "2i", 0.3771, 0.8854, 0.3254], ["O", "2i", 0.3837, 0.7535, 0.9885], ["N", "2i", 0.0669, 0.5369, 0.3011]], "relaxed_in": "r²SCAN+rVV10", "starting_structure": "a measured one from the Crystallography Open Database"}, "values": {"filled_shells": {"C 2p": {"electrons_per_atom": 2.7, "centre_eV": -4.74, "lower_mark_eV": -9.2, "upper_mark_eV": -1.1}, "H 1s": {"electrons_per_atom": 0.7, "centre_eV": -5.32, "lower_mark_eV": -9.6, "upper_mark_eV": -2.9}, "O 2p": {"electrons_per_atom": 4.7, "centre_eV": -3.16, "lower_mark_eV": -7.2, "upper_mark_eV": -0.3}, "N 2p": {"electrons_per_atom": 3.5, "centre_eV": -4.07, "lower_mark_eV": -9.8, "upper_mark_eV": -0.9}}, "shares_within_0.3_eV_of_the_valence_band_top_percent": {"O 2p": 68, "C 2p": 24, "H 1s": 2, "N 2p": 1, "the rest": 5}, "shares_within_0.3_eV_of_the_conduction_band_bottom_percent": {"C 2p": 65, "O 2p": 19, "N 2p": 11, "H 1s": 2, "the rest": 3}, "shares_of_the_highest_filled_state_percent": {"O 2p": 65, "C 2p": 26, "N 2p": 3, "H 1s": 2, "the rest": 5}, "shares_of_the_lowest_empty_state_percent": {"C 2p": 70, "O 2p": 25, "N 2p": 2, "the rest": 3}}, "ground_state": {"method": "r²SCAN+rVV10", "program": "our DFT code", "energy_above_hull_meV_per_atom": 214, "magnetic_order": "none"}, "notes_on_the_results": {"notes": ["The remaining notes are on the crystal's structure and ground state.", "Its volume ends 10% smaller than in the measured structure from which it began. The calculation leaves out thermal and zero-point expansion."]}, "run_times": {"this_property": ["Our DFT code, r²SCAN+rVV10 single point with density of states (44 atoms, 63 k-points, 525-point k-mesh for the density of states): 2.5 min on 16 vCPUs (Intel Xeon)."]}}